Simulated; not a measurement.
{"formula": "RhInSb", "space_group": "F-43m", "property": "Mössbauer parameters", "of": {"nucleus": "121Sb"}, "method": {"name": "r²SCAN", "program": "dft", "known_error": "In our tests its isomer shifts missed 16 measured ones by 0.5 mm/s on average, and its quadrupole couplings missed 83 measured ones of various elements, three of them Sb's, by 10% in the median."}, "notes": ["The parameters are for atoms at rest. Velocities are for the γ ray of 37.13 keV.", "The isomer shift is against InSb, from the density at the nucleus by a straight line that is fitted to the measured shifts of 16 sites. In our tests that line put InSb itself at +0.47 mm/s, and not at zero. How well it ranks similar crystals hasn't been tested.", "The values leave out spin–orbit coupling."], "structure": {"cell": {"a": 6.349}, "sites": [["Rh", "4a", 0, 0, 0], ["In", "4c", 0.25, 0.25, 0.25], ["Sb", "4d", 0.75, 0.75, 0.75]], "relaxed_in": "r²SCAN", "starting_structure": "a calculated one, made by putting other elements into a structure from the Materials Project or the Crystallography Open Database and relaxing it with the learned potential PET-OMat"}, "values": {"sites": {"Sb": {"isomer_shift_mm_per_s": 0.21, "quadrupole_coupling_mm_per_s": 0}}}, "ground_state": {"method": "r²SCAN", "program": "dft", "energy_above_hull_meV_per_atom": 46, "magnetic_order": "none"}, "notes_on_the_results": {"notes": ["By Löwdin's projections, Sb's valence shell holds 1.52 s and 3.18 p electrons. These counts move charge from anions to cations, so they compare only between sites with like neighbours, and to about 0.03 electron. In a few test crystals an s electron was worth about −19 mm/s of shift, and a p electron +1."]}, "run_times": {"this_property": ["r²SCAN single point with electric field gradients, 2 runs (3 atoms): 10 s (18×18×18 k-mesh) and 21 s (25×25×25 k-mesh) on 4 vCPUs (AMD EPYC).", "r²SCAN single point (3 atoms, 15×15×15 k-mesh): 10 s on 4 vCPUs (AMD EPYC).", "Together these used 2.7 vCPU-minutes."]}}